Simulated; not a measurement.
{"formula": "InAlWO6", "space_group": "P-31c", "property": "elastic stiffness", "method": {"name": "r²SCAN, from the stresses under strains of about 1% with the atoms relaxed, at 0 K", "program": "dft", "known_error": "In our tests of r²SCAN on semiconductors and insulators without moments, the bulk modulus was typically 6% from the measured one (167 crystals), and the shear modulus 4%, mostly too high (57)."}, "notes": ["The constants are the independent ones, in Voigt's notation, with x along a and y in the plane of a and b.", "The first three moduli are a polycrystal's, as Hill's means of Reuss's and Voigt's bounds, and they give the sound speeds and the Debye temperature. The hydrostatic bulk modulus is a single crystal's, in the limit of zero pressure. The minimum conductivity is Cahill's estimate of what vibrations alone would carry in the same solid fully disordered, at high temperature, and isn't the crystal's.", "An elastically stable crystal can still have unstable vibrations.", "The values leave out spin–orbit coupling.", "The remaining notes are on the crystal's structure and ground state.", "In a wide-gap oxide of Ti, V, Nb, Ta, Mo or W, the gap in r²SCAN is typically 0 to 15% below the measured edge of absorption, by our tests."], "structure": {"cell": {"a": 4.982, "c": 9.185}, "sites": [["In", "2b", 0, 0, 0], ["Al", "2c", "1/3", "2/3", 0.25], ["W", "2d", "2/3", "1/3", 0.25], ["O", "12i", 0.0027, 0.36, 0.1375]], "relaxed_in": "r²SCAN", "starting_structure": "a calculated one from the Alexandria database"}, "values": {"bulk_modulus_GPa": 187, "shear_modulus_GPa": 89.1, "young_modulus_GPa": 231, "poisson_ratio": 0.29, "elastically_stable": true, "elastic_constants_GPa": {"C11": 361, "C12": 151, "C13": 117, "C33": 238, "C44": 78.1, "C15": 6.8}, "density_g_per_cm3": 7.09, "hydrostatic_bulk_modulus_GPa": 182, "bulk_modulus_bounds_GPa": [182, 192], "shear_modulus_bounds_GPa": [87.6, 90.6], "universal_anisotropy_index": 0.23, "bulk_over_shear_modulus": 2.1, "young_moduli_along_x_y_z_GPa": [274, 274, 185], "linear_compressibilities_along_x_y_z_per_TPa": [1.28, 1.28, 2.94], "longitudinal_sound_speed_km_per_s": 6.57, "transverse_sound_speed_km_per_s": 3.54, "mean_sound_speed_km_per_s": 3.96, "debye_temperature_K": 530, "minimum_lattice_thermal_conductivity_W_per_m_K": 1.5}, "ground_state": {"method": "r²SCAN", "program": "dft", "energy_above_hull_meV_per_atom": 12, "magnetic_order": "none"}, "run_times": {"this_property": ["r²SCAN relaxation in a fixed cell for the elastic constants, 5 runs (18 atoms, 144 k-points): from 5 s (1 step) to 23 s (5 steps) on 16 vCPUs (AMD EPYC), summing to 78 s."]}}